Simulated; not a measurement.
{"formula": "Sr2Zn3", "space_group": "Cmce", "property": "Bader charges", "method": {"name": "r²SCAN, with Bader's analysis of the density", "program": "our DFT code", "known_error": "In our tests on over 100 crystals, our DFT code's and VASP's mean charges of an element differed by 0.01 e in the median, and by about 0.3 e at most, in perchlorates, where our DFT code's match a calculation with all the electrons."}, "notes": ["Sites are numbered by element in the order of the structure's list, and are given only where an element's atoms differ by 0.05 e or more.", "A Bader charge is not an oxidation state: in a salt it's usually smaller, and in an alloy it also counts how the atoms share the space.", "Our own script averages the atoms' charges, and gives any maximum of the density on a bond between two like atoms of a non-metal or metalloid to those atoms.", "Electrons between the atoms, as in an electride, count as an atom's unless the density has a maximum there."], "structure": {"cell": {"a": 5.685, "b": 10.893, "c": 8.36}, "sites": [["Sr", "8f", 0, 0.1651, 0.403], ["Zn", "4a", 0, 0, 0], ["Zn", "8e", 0.25, 0.42, 0.25]], "relaxed_in": "r²SCAN", "starting_structure": "a calculated one from the Alexandria database"}, "values": {"mean_charges_e": {"Sr": 1.24, "Zn": -0.83}, "charges_of_unlike_sites_e": {"Zn1": -0.86, "Zn2": -0.81}, "mean_basin_volumes_Å3": {"Sr": 22.3, "Zn": 28.3}}, "ground_state": {"method": "r²SCAN", "program": "our DFT code", "energy_above_hull_meV_per_atom": 28, "magnetic_order": "none"}, "notes_on_the_results": {"notes": ["The remaining notes are on the crystal's structure and ground state.", "Another structure of this formula, one from Alexandria in space group Cmcm, lies 26 meV per atom below the crystal."]}, "run_times": {"this_property": ["Our DFT code, r²SCAN single point with Bader charges (10 atoms, 400 k-points): 27 s on 4 vCPUs (AMD EPYC)."]}}